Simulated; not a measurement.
{"formula": "Mg2GeSe4", "space_group": "Pnma", "property": "relaxed structure and ground state", "method": {"name": "r²SCAN", "program": "dft", "in_general": "The crystal is relaxed with density functional theory in a plane-wave PAW code, using r²SCAN, a meta-GGA functional, with spin. DFT starts from a learned potential's guess (PET-MAD or PET-OMat) where that lies near the starting structure, and from the starting structure too where the guess goes far. A few collinear magnetic orders are tried wherever a moment survives, and the relaxation keeps the starting symmetry unless such an order lowers it. All this is at 0 K, for perfectly ordered crystals, without zero-point energy, spin–orbit coupling, a Hubbard U or long-range dispersion forces."}, "values": {"volume_Å3_per_atom": 24.02, "density_g_per_cm3": 4.32, "formation_energy_eV_per_atom": -0.992, "cohesive_energy_eV_per_atom": 3.48, "band_gap_eV": 1.87, "least_direct_gap_eV": 2.02, "magnetic_order": "none"}, "structure": {"cell": {"a": 13.503, "b": 7.856, "c": 6.341}, "sites": [["Mg", "4a", 0, 0, 0], ["Mg", "4c", 0.2312, 0.25, 0.4968], ["Ge", "4c", 0.4116, 0.25, 0.9108], ["Se", "4c", 0.0709, 0.25, 0.748], ["Se", "4c", 0.4073, 0.25, 0.2787], ["Se", "8d", 0.168, 0.5157, 0.2458]], "relaxed_in": "r²SCAN", "starting_structure": "a calculated one from the Materials Project", "before_relaxation": {"space_group": "Pnma", "cell": {"a": 13.5, "b": 7.854, "c": 6.338}, "sites": [["Mg", "4a", 0, 0, 0], ["Mg", "4c", 0.2308, 0.25, 0.4973], ["Ge", "4c", 0.4114, 0.25, 0.9104], ["Se", "4c", 0.0708, 0.25, 0.7481], ["Se", "4c", 0.4071, 0.25, 0.2784], ["Se", "8d", 0.1681, 0.5156, 0.245]]}}, "notes_on_the_results": {"notes": ["Relaxed Mg₂GeSe₄: space group Pnma, 28 atoms in the primitive cell, 24.02 Å³ per atom, 4.32 g/cm³", "Neighbours: Mg1 has 6 Se (2 at 2.71, 2 at 2.72 and 2 at 2.76 Å) [MgSe₆ octahedron, angles 83 to 97°]. Mg2 has 6 Se at 2.69 to 2.78 Å [MgSe₆ octahedron, angles 82 to 98°]. Ge has 4 Se (1 at 2.33 and 3 at 2.38 Å) [GeSe₄ tetrahedron, angles 102 to 117°]. Se1 has 1 Ge at 2.38 Å and 3 Mg (1 at 2.69 and 2 at 2.71 Å). Se2 has 1 Ge at 2.33 Å and 3 Mg (2 at 2.72 and 1 at 2.75 Å). Se3 has 1 Ge at 2.38 Å and 3 Mg (2 at 2.76 and 1 at 2.78 Å). The shortest Mg–Ge distance is 3.47 Å and Mg–Mg 3.93 Å.", "Formation energy: −0.992 eV per atom, from hcp Mg (space group P6_3/mmc), Ge (space group Fd-3m) and trigonal Se (space group P3_121).", "Magnetism: no moments survive from a start with parallel spins.", "Band gap (r²SCAN): 1.87 eV, indirect, from Γ to a point near k = (0, 0, 0.33). The least direct gap is 2.02 eV, at a point near k = (0, 0, 0.3). Here k is in the reciprocal axes of the conventional cell."]}, "run_times": {"this_calculation": ["The learned potential PET-MAD, first guess at the structure, which DFT may not use (28 atoms): 11 s on 4 vCPUs (Intel Xeon).", "r²SCAN single point (28 atoms, 18 k-points, spin-polarised): 48 s on 4 vCPUs (AMD EPYC).", "r²SCAN single point (28 atoms, 72 k-points): 17 s on 16 vCPUs (Intel Xeon).", "r²SCAN relaxation (28 atoms, 18 k-points, 4 steps): 14 s on 16 vCPUs (Intel Xeon).", "r²SCAN single point with band energies, 2 runs (28 atoms, 18 k-points): 14 s (bands at 23 k-points) and 15 s (bands at 37 k-points) on 16 vCPUs (AMD EPYC).", "Together these used 20 vCPU-minutes."]}}